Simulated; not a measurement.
{"formula": "Na2AgYBr6", "space_group": "R3", "property": "orbital make-up of the electronic states", "method": {"name": "r²SCAN+rVV10, with Löwdin's projections of the states", "program": "our DFT code", "known_error": "In our tests on 61 crystals, our DFT code and VASP agreed within 0.05 eV on a centre and 1 point on a share nine times in ten, but another choice of orbitals often changes a share by 10 to 60% of itself, and typically moves a centre by 0.1 eV, or by 0.3 for an early metal's d and 0.7 for a metal's p."}, "notes": ["Our DFT code projects the states on free atoms' orbitals, made orthogonal by Löwdin's method, and our own script averages over energy, so counts and shares are approximate.", "A shell's centre is the mean energy of the middle 80% of its filled states, over all its element's atoms, and its marks are the means around their 10% and 90% points. Its count includes its share of the bonds, so a formally empty shell has one too.", "Energies are from the valence-band top, and states are counted down to −12 eV, or −17 for Y 4d and Br 4p. A shell may have gaps between its marks, so its centre is a mean and needn't be a level. Weight in a distant band can pull a mark far out, and the centre too.", "The shares of the highest filled and the lowest empty state are means over any states that are degenerate with them. Those within 0.3 eV can differ, since a flatter band nearby can outweigh that state.", "The rest of the states lies in shells that aren't named, such as most elements' outer s, or in no orbital, as between the atoms. Most metals' empty p shells aren't projected on, so their neighbours' counts and shares take in part of that weight.", "The d shell of Y is wide enough to take in part of the neighbours' states, so its weight in the filled states can be too high.", "These states are calculated without spin–orbit coupling, which would split Br 4p.", "The remaining notes are on the crystal's structure and ground state.", "r²SCAN+rVV10 puts Cu's and Ag's filled d levels too high, so such a compound's gap is typically 1 to 2 eV too narrow, and can close."], "structure": {"cell": {"a": 7.212, "c": 19.451}, "sites": [["Na", "3a", 0, 0, 0], ["Na", "3a", 0, 0, 0.492], ["Ag", "3a", 0, 0, 0.1955], ["Y", "3a", 0, 0, 0.687], ["Br", "9b", 0.0326, 0.3392, 0.7642], ["Br", "9b", 0.0308, 0.6753, 0.2641]], "relaxed_in": "r²SCAN+rVV10", "starting_structure": "a calculated one from the Alexandria database"}, "values": {"filled_shells": {"Ag 4d": {"electrons_per_atom": 9.9, "centre_eV": -1.69, "lower_mark_eV": -3.0, "upper_mark_eV": -0.2}, "Y 4d": {"electrons_per_atom": 1.7, "centre_eV": null, "lower_mark_eV": null, "upper_mark_eV": -1.0}, "Br 4p": {"electrons_per_atom": 5.5, "centre_eV": -1.84, "lower_mark_eV": -3.1, "upper_mark_eV": -0.7}}, "shares_within_0.3_eV_of_the_valence_band_top_percent": {"Br 4p": 56, "Ag 4d": 40, "Y 4d": 2, "the rest": 2}, "shares_within_0.3_eV_of_the_conduction_band_bottom_percent": {"Y 4d": 62, "Br 4p": 6, "the rest": 31}, "shares_of_the_highest_filled_state_percent": {"Br 4p": 59, "Ag 4d": 40, "Y 4d": 1, "the rest": 1}, "shares_of_the_lowest_empty_state_percent": {"Y 4d": 61, "Br 4p": 4, "the rest": 36}}, "ground_state": {"method": "r²SCAN+rVV10", "program": "our DFT code", "energy_above_hull_meV_per_atom": 16, "magnetic_order": "none"}, "notes_on_the_results": {"notes": ["Part of Y 4d lies far down, among the s bands, which pull its lower mark down to −13.2 eV, and can pull its centre too, which comes out at −3.33 eV, so neither is given as a value."]}, "run_times": {"this_property": ["Our DFT code, r²SCAN+rVV10 single point with density of states (10 atoms, 5×5×5 k-mesh, 10×10×10 k-mesh for the density of states): 62 s on 16 vCPUs (Intel Xeon)."]}}